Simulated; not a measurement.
{"formula": "RbMgMoF6", "space_group": "Imma", "property": "band gap", "method": {"name": "HSE06, without phonons or spin–orbit coupling", "program": "dft", "known_error": "In our one test on a magnet of a 4d or 5d metal HSE06's gap was about 2 eV wider than the measured one, and in 44 magnetic insulators of 3d metals it missed by 0.7 eV on average."}, "notes": ["The least direct gap is taken within one spin.", "Excitations within a partly filled d shell can absorb light far below this gap.", "An atomic sphere holds only a third to three quarters of a 4d or 5d ion's spin.", "Coordinates of k are in the reciprocal axes of the conventional cell.", "The remaining notes are on the crystal's structure and ground state.", "The gap in r²SCAN+U may be too narrow, but a U on Mo or W can also open a gap in a crystal that is really a metal.", "r²SCAN+U can choose the wrong magnetic order, or give one to a crystal that really has none."], "caution": "The crystal's structure or ground state is in some doubt; see the notes after the results.", "structure": {"cell": {"a": 7.36, "b": 7.525, "c": 10.538}, "sites": [["Rb", "4e", 0, 0.25, 0.5719], ["Mg", "4c", 0.25, 0.25, 0.25], ["Mo", "4a", 0, 0, 0], ["F", "4e", 0, 0.25, 0.2982], ["F", "4e", 0, 0.25, 0.9146], ["F", "16j", 0.2121, 0.0627, 0.1181]], "relaxed_in": "r²SCAN+U (U = 2.7 eV on Mo)", "starting_structure": "a calculated one from the Alexandria database"}, "values": {"band_gap_eV": 3.79, "gap_type": "between opposite spins", "valence_top_at": "zone-boundary point k = (0, 0, 1)", "conduction_bottom_at": "Γ", "least_direct_gap_eV": 4.1, "least_direct_gap_at": "Γ", "sizes_of_the_largest_moments_within_atomic_spheres_μB": {"Mo": 1.74}}, "ground_state": {"method": "r²SCAN+U", "program": "dft", "energy_above_hull_meV_per_atom": 0, "band_gap_eV": 4.02, "magnetic_order": "ferromagnetic", "kind_of_order_is_decided_in_this_method": false}, "notes_on_the_results": {"notes": ["The valence top is in the majority spin, and the conduction bottom in the other.", "The remaining notes are on the crystal's structure and ground state.", "The magnetic order is undecided, since the lowest states are too close to rank with confidence.", "The gap depends on the order: in r²SCAN+U and on the same k-points, another state, with opposed spins and no net moment, has a gap that is 0.05 eV wider."]}, "run_times": {"this_property": ["HSE06 single point with band energies (18 atoms, 16 k-points, bands at 3 k-points, spin-polarised): 36 s on 16 vCPUs (Intel Xeon).", "PBEsol+U single point (18 atoms, 2×2×2 k-mesh, spin-polarised): 6 s on 4 vCPUs (Intel Xeon).", "HSE06 single point (18 atoms, 16 k-points, spin-polarised): 25 s on 16 vCPUs (Intel Xeon).", "Together these used 17 vCPU-minutes."]}}